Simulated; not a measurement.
{"formula": "Ca3Ge0.905Sn0.095O", "space_group": "Pm-3m", "property": "random alloy", "of": {"alloy": "Ca3Ge1-xSnxO", "x": 0.095}, "method": {"name": "r²SCAN on a special quasirandom cell of 105 atoms, at 0 K and without the entropy of mixing; the gap is HSE06's without spin–orbit coupling, self-consistent on one k-point, plus what a dense mesh adds in the end members, and with degenerate band edges averaged", "program": "The DFT code, and icet 4.0 for the arrangement", "known_error": "In our tests on 27 semiconductors to which it gave under 1 eV, HSE06 missed the measured gap by 0.2 eV on average."}, "notes": ["In our tests two codes' mixing energies differed by up to 1.3 meV per atom, which here would be 0.08 eV in the interaction parameter.", "The cell holds only 2 Sn atoms, so it is a rough stand-in for a random alloy, above all for the bowing.", "The distances are means over each shared site's 12 nearest atoms."], "caution": "Some of these results are doubtful; see the notes after them.", "values": {"band_gap_eV": 0.51, "band_gap_with_spin_orbit_eV": null, "gap_type": "direct", "valence_top_at": "Γ", "conduction_bottom_at": "Γ", "bowing_at_this_x_eV": -0.38, "end_members_gaps_in_this_structure_eV": {"Ca3GeO": 0.48, "Ca3SnO": 0.37}, "mixing_energy_meV_per_atom": 0.9, "interaction_parameter_eV_per_shared_site": 0.052, "formation_energy_eV_per_atom": -1.746, "density_g_per_cm3": 3.38, "volume_Å3_per_atom": 20.97, "volume_above_vegards_law_percent": 0.0, "mean_nearest_neighbour_distances_Å": {"Ca–Ge": 3.33, "Ca–Sn": 3.37}}, "structure": {"cell": {"a": 4.716}, "sites": [["Ca", "3c", 0, 0.5, 0.5], [{"Ge": 0.905, "Sn": 0.095}, "1a", 0, 0, 0], ["O", "1b", 0.5, 0.5, 0.5]], "relaxed_in": "r²SCAN", "starting_structure": "one between the relaxed Ca3GeO and Ca3SnO, both begun in the structure of Ca3GeO, which is a calculated one from the Materials Project"}, "ground_state": {"method": "r²SCAN", "program": "dft", "energy_above_hull_meV_per_atom": 1}, "notes_on_the_results": {"notes": ["The gap with spin–orbit coupling has no value, since the coupling may have inverted r²SCAN's bands, whose gap is 0.26 eV without it. Taken as it stands, the coupling's change of −0.06 eV would give 0.45 eV.", "By a learned potential, Ca3GeO would distort in this structure and gain 2 meV per atom. Its energy and volume leave that out, while the alloy's cell was free to distort, so the mixing energy may be too low, and the departure from Vegard's law may be the distortion's.", "The structure is the supercell's average, in Ca3GeO's symmetry, and the atoms lie up to 0.16 Å from its sites. A learned potential took the relaxation's first steps, and DFT finished it.", "The formation energy is relative to fcc Ca, diamond Ge, grey Sn and O₂ molecules."]}, "run_times": {"this_property": ["r²SCAN single point, 4 runs (5 atoms): from 4 s (108 k-points, light settings) to 6 s (500 k-points) on 4 vCPUs (AMD EPYC), summing to 21 s.", "r²SCAN relaxation (5 atoms, 256 k-points, 3 steps): 6 s on 4 vCPUs (AMD EPYC).", "r²SCAN single point with band energies, 4 runs (5 atoms, 256 k-points): from 5 s (bands at 2 k-points) to 8 s (bands at 55 k-points) on 4 vCPUs (AMD EPYC), summing to 23 s.", "The learned potential PET-MAD, first guess at the structure, which DFT may not use (5 atoms): 12 s on 4 vCPUs (AMD EPYC).", "r²SCAN single point, 6 runs (5 atoms): from 5 s (5×5×5 k-mesh, light settings) to 11 s (168 k-points) on 4 vCPUs (Intel Xeon), summing to 45 s.", "r²SCAN relaxation (5 atoms, 256 k-points, 4 steps): 8 s on 4 vCPUs (Intel Xeon).", "r²SCAN relaxation (105 atoms, 2×2×2 k-mesh, 6 steps): 1.7 min on 16 vCPUs (AMD EPYC).", "r²SCAN single point with band energies, 6 runs (5 atoms): from 4 s (256 k-points, bands at 3 k-points) to 11 s (256 k-points, bands at 72 k-points) on 4 vCPUs (Intel Xeon), summing to 39 s.", "r²SCAN single point with band energies (105 atoms, 1 k-point, bands at 1 k-point): 54 s on 16 vCPUs (Intel Xeon).", "The learned potential PET-MAD, relaxations of the shaken end members, with the choice of their supercell (105 atoms): 1.9 min on 4 vCPUs (Intel Xeon).", "HSE06 single point with band energies, 4 runs (5 atoms, bands at 1 k-point): from 5 s to 16 s (both of those: 128 k-points) on 16 vCPUs (AMD EPYC), summing to 35 s.", "icet and the learned potential PET-MAD, search for a special quasirandom structure, and its relaxation to start DFT from (105 atoms): 38 s on 4 vCPUs (Intel Xeon).", "r²SCAN+SOC single point with band energies, 2 runs (5 atoms, 21 k-points, bands at 1 k-point): 7 to 11 s each on 4 vCPUs (Intel Xeon).", "r²SCAN+SOC single point with band energies (105 atoms, 1 k-point, bands at 1 k-point): 89 s on 16 vCPUs (AMD EPYC).", "HSE06 single point with unfolded bands (105 atoms, 1 k-point, bands at 1 k-point): 17 min on 32 vCPUs (Intel Xeon).", "Together these used 10 vCPU-hours.", "Its runs, timed or not, include those on its pure end members."]}}